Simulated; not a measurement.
{"formula": "Sr2SnTe2S2", "space_group": "P2_1/m", "property": "spin–orbit splittings at the band edges", "method": {"name": "r²SCAN with spin–orbit coupling", "program": "dft", "known_error": "In our tests on 11 semiconductors with no atom heavier than tellurium, r²SCAN's split-off energies were typically 5% under the measured ones (in Carrier and Wei, arXiv:cond-mat/0403409), while its gaps are usually too narrow, and its spin splittings have had only one test against measurement (Sakano et al., arXiv:1205.3005)."}, "notes": ["The bands, and so the gap, were made self-consistent with spin–orbit coupling, with no atom moved.", "The crystal has an inversion, which with time reversal keeps every level twofold, so no band's spins are split.", "Coordinates of k are in the reciprocal axes of the conventional cell.", "The remaining notes are on the crystal's structure and ground state.", "Without spin–orbit coupling, a narrow gap in r²SCAN+rVV10 of a compound of Sb, Te, Hg or Tl can be too wide as well as too narrow."], "caution": "The crystal's structure or ground state is in some doubt; see the notes after the results.", "structure": {"cell": {"a": 7.359, "b": 6.994, "c": 8.563, "beta": 106.45}, "sites": [["Sr", "2e", 0.2117, 0.25, 0.0574], ["Sr", "2e", 0.1758, 0.25, 0.5411], ["Sn", "2e", 0.7519, 0.25, 0.1825], ["Te", "2e", 0.5975, 0.25, 0.4313], ["Te", "2e", 0.5726, 0.25, 0.8619], ["S", "4f", 0.012, 0.4976, 0.7614]], "relaxed_in": "r²SCAN+rVV10", "starting_structure": "a guess, made by putting other elements into a known structure and scaling its cell"}, "values": {"r²SCAN_gap_without_the_coupling_eV": 0.58, "r²SCAN_gap_with_the_coupling_eV": 0.52, "valence_top_at": "Γ", "conduction_bottom_at": "zone-boundary point k = (0.5, 0, 0)", "valence_spin_splitting_meV": 0, "valence_spin_splitting_coefficient_α_eV_Å": 0, "conduction_spin_splitting_meV": 0, "conduction_spin_splitting_coefficient_α_eV_Å": 0}, "ground_state": {"method": "r²SCAN+rVV10", "program": "dft", "energy_above_hull_meV_per_atom": 85, "magnetic_order": "none"}, "notes_on_the_results": {"notes": ["Without the coupling, neither edge is a threefold level that lies clear of the other bands, so no split-off energy is given.", "The remaining notes are on the crystal's structure and ground state.", "The crystal's relaxation moved far from the starting structure."]}, "run_times": {"this_property": ["r²SCAN single point (14 atoms, 24 k-points): 14 s on 4 vCPUs (AMD EPYC).", "r²SCAN single point (14 atoms, 96 k-points): 10 s on 16 vCPUs (AMD EPYC).", "r²SCAN single point with band energies, 3 runs (14 atoms, 60 k-points): from 9 s (bands at 22 k-points) to 27 s (bands at 127 k-points) on 16 vCPUs (AMD EPYC), summing to 47 s.", "r²SCAN single point with band energies (14 atoms, 60 k-points, bands at 11 k-points): 22 s on 4 vCPUs (AMD EPYC).", "r²SCAN+SOC single point with band energies (14 atoms, 36 k-points, with a search for the band edges over many further k-points): 29 s on 16 vCPUs (AMD EPYC).", "Together these used 25 vCPU-minutes."]}}